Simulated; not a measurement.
{"material": "amorphous Ga₂Ge₂O₇ on monolayer WSe₂", "family": "amorphous insulators on monolayer channels", "design": {"channel": "WSe2", "host": "Ga", "guest": "Ge", "share": 0.5, "nitrogen": 0}, "what": "one periodic stack of amorphous Ga₂Ge₂O₇ and monolayer WSe₂, with two interfaces", "formula": "Ga26W12Ge26H8O95Se24", "method": "A stack is periodic, with one perfect trigonal prismatic sheet of 12 formula units between the two faces of a film of the insulator. The film was melted and quenched alone by the learned potential PET-MAD, with every mass set to 25 u, and four hydrogens on each face, which extra anions balance (two H₂O in an oxide). Restraints kept it within 21 Å, the anions apart, and each hydrogen on an anion near its face. That potential, with D3's dispersion, laid the sheet on the film and set the stack's height. Then r²SCAN+rVV10 relaxed its atoms for up to about eight steps at Γ, and r²SCAN at one other k-point lined up the sheet and the film's middle by the potentials at their atoms. The insulator's edges are medians over 6 cells of the glass alone, which PET-MAD quenched and r²SCAN relaxed. They are from PBE0 with 1/ε∞ of exact exchange, in one snapshot of PET-MAD's zero-point and 300 K vibrations. The sheet is cut from the 2H crystal, as r²SCAN+rVV10 relaxes that. Its edges are the free sheet's in HSE06, each moved as spin–orbit coupling moves r²SCAN's. The code is our DFT code, but for the crystal, the spin–orbit shifts and the glass's ε∞, which are VASP's.", "check_against_measurements": {"summary": "This method failed its check, against 20 barriers for holes by photoemission on MoS₂ and WS₂ of one or more layers. A change of insulator was 1.31 eV off (root mean square), where 0.5 was allowed and predicting no change gives 1.28. The values were 1.0 eV off, and the worst, one each of TiO₂ and ZnO, 2.5 eV. Three changes of channel on silica were 0.95 eV off, against 0.57. Six conduction edges by internal photoemission were from 0.4 eV too low to 1.4 eV too high. These figures are from before hydrogen was tethered to the anions in the melt. The channel's gap, which the barrier for electrons subtracts, is unchecked, as are the density, the permittivity and the bonds.", "properties": {}}, "caveats": ["The barriers rest on the dipoles of the film's faces, which the potential and the assumed amount of hydrogen set, and the standard errors leave that out. The potential feels no long-range field, and nothing keeps a film unpolarised. So a stack's barriers are for the film's middle, between faces whose own can differ by 2 eV. An insulator that is grown on a sheet may meet it quite differently, and its screening of the sheet's gap isn't included.", "A stack has a gap if r²SCAN gives it over 0.3 eV at its one k-point. The others are averaged in, and the mean is unsound if they are the majority.", "By our own rule, a cell is partly crystallised if its cations' strongest Bragg peak is over half a perfect crystal's. Glassy ones have 0.15 to 0.4 of it, and some lie between.", "The hybrid's gaps of these glasses can miss those of real films by about 2 eV either way. Silica's is 9.9 eV against a measured 8.9 (Afanas'ev and Stesmans, 2000).", "The quick quench leaves defects in some films, such as molecules of water, or silicon with under four anions."], "this_stack": {"electron_barrier_ev": -0.568, "hole_barrier_ev": 4.507, "r2scan_gap_at_one_k_point_ev": 1.175}, "mean_of_all_stacks": {"electron_barrier_ev": -0.627, "hole_barrier_ev": 4.566, "percent_with_a_gap": 93.75}, "partly_crystallised": false, "strongest_bragg_peak_of_the_cations": 0.155, "closest_pair_across_without_hydrogen": {"atoms": "Se–Ga", "angstrom": 2.8}, "hydrogens_on_no_anion": 0, "oxygens_with_two_or_more_hydrogens": 1, "quench_ps": 15.3, "structure_from_learned_potential": {"lattice_angstrom": [[11.424, 0.0, 0.0], [-5.712, 9.894, 0.0], [0.0, 0.0, 26.865]], "sites_fractional": [["W", 0.1632, 0.6616, 0.0538], ["Se", 0.8312, 0.3289, 0.9907], ["Se", 0.8283, 0.3273, 0.1147], ["W", 0.3297, 0.9938, 0.0525], ["Se", 0.9971, 0.6622, 0.9917], ["Se", 0.9952, 0.6603, 0.1155], ["W", 0.1631, 0.1609, 0.0534], ["Se", 0.831, 0.8285, 0.9914], ["Se", 0.8297, 0.828, 0.1156], ["W", 0.3307, 0.4955, 0.054], ["Se", 0.9972, 0.1611, 0.9915], ["Se", 0.9968, 0.161, 0.1154], ["W", 0.4971, 0.8281, 0.0536], ["Se", 0.1636, 0.4944, 0.9923], ["Se", 0.1624, 0.4941, 0.1156], ["W", 0.4962, 0.3279, 0.052], ["Se", 0.1617, 0.9931, 0.9917], ["Se", 0.1643, 0.995, 0.1152], ["W", 0.6635, 0.6624, 0.0531], ["Se", 0.329, 0.3294, 0.9917], ["Se", 0.3308, 0.3273, 0.115], ["W", 0.8302, 0.9946, 0.0534], ["Se", 0.4967, 0.6616, 0.9918], ["Se", 0.4976, 0.6621, 0.1157], ["W", 0.6635, 0.1611, 0.0519], ["Se", 0.3305, 0.8266, 0.9916], ["Se", 0.3302, 0.8289, 0.1154], ["W", 0.8299, 0.4947, 0.0529], ["Se", 0.496, 0.1609, 0.9898], ["Se", 0.4971, 0.1611, 0.1129], ["W", 0.9963, 0.8276, 0.0538], ["Se", 0.6641, 0.4959, 0.9907], ["Se", 0.6618, 0.4941, 0.1136], ["W", 0.9957, 0.3272, 0.0534], ["Se", 0.6638, 0.9933, 0.9909], ["Se", 0.6636, 0.9962, 0.1151], ["O", 0.3258, 0.3587, 0.7104], ["O", 0.243, 0.2624, 0.8086], ["O", 0.2185, 0.1563, 0.8957], ["Ga", 0.1767, 0.1096, 0.5523], ["O", 0.0536, 0.352, 0.4174], ["Ga", 0.4855, 0.1994, 0.4401], ["O", 0.2208, 0.8136, 0.8808], ["O", 0.6011, 0.8148, 0.7249], ["O", 0.4965, 0.0774, 0.4845], ["O", 0.3547, 0.0015, 0.8146], ["Ge", 0.3401, 0.8143, 0.6049], ["O", 0.349, 0.6126, 0.6873], ["O", 0.3261, 0.1393, 0.4115], ["O", 0.6645, 0.2974, 0.4193], ["Ga", 0.1646, 0.5396, 0.4134], ["O", 0.0364, 0.5323, 0.8833], ["O", 0.8392, 0.3579, 0.4812], ["Ge", 0.68, 0.7895, 0.7758], ["O", 0.106, 0.8375, 0.7479], ["O", 0.4903, 0.8261, 0.6261], ["O", 0.4622, 0.5324, 0.3319], ["Ga", 0.7406, 0.6572, 0.4023], ["Ga", 0.9037, 0.0369, 0.7094], ["Ge", 0.8155, 0.5095, 0.6709], ["Ge", 0.6337, 0.1212, 0.6012], ["Ga", 0.8649, 0.273, 0.4176], ["O", 0.972, 0.708, 0.8243], ["O", 0.857, 0.8927, 0.76], ["Ge", 0.3808, 0.3845, 0.7752], ["O", 0.1055, 0.0772, 0.3506], ["Ga", 0.0669, 0.5004, 0.6267], ["O", 0.5483, 0.0376, 0.2855], ["O", 0.4301, 0.2328, 0.6548], ["Ga", 0.6015, 0.3874, 0.2338], ["O", 0.8419, 0.9529, 0.6513], ["O", 0.2222, 0.6308, 0.5928], ["O", 0.0849, 0.1342, 0.4498], ["O", 0.0893, 0.1103, 0.7161], ["Ga", 0.1612, 0.735, 0.351], ["O", 0.1097, 0.5524, 0.3435], ["O", 0.5858, 0.3084, 0.3019], ["O", 0.3322, 0.7892, 0.3267], ["Ge", 0.7387, 0.1961, 0.7124], ["Ga", 0.1556, 0.3293, 0.4742], ["O", 0.9583, 0.586, 0.629], ["O", 0.851, 0.1504, 0.7355], ["O", 0.1142, 0.6186, 0.7047], ["O", 0.4566, 0.0149, 0.5907], ["Ge", 0.4651, 0.6297, 0.8471], ["O", 0.8239, 0.7661, 0.3512], ["O", 0.8099, 0.872, 0.4692], ["O", 0.6053, 0.6592, 0.6467], ["O", 0.4959, 0.2064, 0.217], ["Ge", 0.8994, 0.7119, 0.3086], ["O", 0.7476, 0.1253, 0.5559], ["Ga", 0.4336, 0.058, 0.7504], ["Ge", 0.2342, 0.4425, 0.6973], ["Ge", 0.2046, 0.6582, 0.868], ["O", 0.5238, 0.3759, 0.7884], ["Ga", 0.4107, 0.3668, 0.5144], ["O", 0.0558, 0.8829, 0.4232], ["O", 0.612, 0.4803, 0.3855], ["O", 0.8267, 0.3168, 0.3554], ["O", 0.2112, 0.9878, 0.5168], ["O", 0.3354, 0.6278, 0.8838], ["Ge", 0.1932, 0.1109, 0.2949], ["Ge", 0.3859, 0.4513, 0.2742], ["O", 0.5049, 0.4483, 0.5747], ["O", 0.845, 0.6284, 0.7141], ["O", 0.522, 0.0105, 0.391], ["Ga", 0.9189, 0.0492, 0.4853], ["Ga", 0.1683, 0.1023, 0.7743], ["Ga", 0.251, 0.1507, 0.6742], ["O", 0.6079, 0.6863, 0.5422], ["O", 0.8243, 0.3654, 0.6877], ["O", 0.4095, 0.5492, 0.7885], ["O", 0.6632, 0.089, 0.6605], ["O", 0.2311, 0.2864, 0.5327], ["O", 0.9676, 0.4249, 0.5692], ["O", 0.8431, 0.5966, 0.4399], ["O", 0.2007, 0.6693, 0.8013], ["O", 0.7174, 0.6607, 0.7925], ["O", 0.7567, 0.5187, 0.5338], ["Ga", 0.1657, 0.8545, 0.82], ["O", 0.8684, 0.7381, 0.2473], ["Ge", 0.0895, 0.5331, 0.7622], ["O", 0.7825, 0.1008, 0.4435], ["O", 0.5072, 0.4762, 0.2308], ["Ge", 0.5233, 0.3139, 0.6033], ["O", 0.3395, 0.5963, 0.3899], ["Ga", 0.9042, 0.7467, 0.7645], ["O", 0.319, 0.0647, 0.3024], ["O", 0.3452, 0.4009, 0.4528], ["Ge", 0.3922, 0.6552, 0.3274], ["O", 0.0469, 0.6815, 0.5183], ["O", 0.5346, 0.5451, 0.8777], ["Ga", 0.9494, 0.4464, 0.3136], ["O", 0.6783, 0.4843, 0.6327], ["Ga", 0.4548, 0.5057, 0.4022], ["O", 0.1422, 0.4179, 0.7531], ["O", 0.5441, 0.849, 0.4841], ["O", 0.1133, 0.3806, 0.651], ["O", 0.9821, 0.2307, 0.5081], ["O", 0.9479, 0.4079, 0.2486], ["O", 0.222, 0.8389, 0.6408], ["O", 0.6119, 0.1719, 0.7533], ["Ga", 0.1915, 0.6462, 0.5251], ["O", 0.7537, 0.4686, 0.8644], ["O", 0.5496, 0.3585, 0.4802], ["O", 0.9862, 0.0134, 0.5449], ["Ge", 0.6588, 0.6176, 0.5918], ["O", 0.6543, 0.2794, 0.5882], ["Ge", 0.2051, 0.8017, 0.7051], ["Ge", 0.8782, 0.284, 0.534], ["O", 0.2632, 0.284, 0.2817], ["Ge", 0.1494, 0.0547, 0.4112], ["Ga", 0.6942, 0.3879, 0.3572], ["O", 0.5898, 0.7966, 0.8285], ["O", 0.9278, 0.4586, 0.7877], ["Ge", 0.3721, 0.0223, 0.5333], ["O", 0.3707, 0.887, 0.7248], ["O", 0.0752, 0.7975, 0.3144], ["Ga", 0.0296, 0.7358, 0.4553], ["Ge", 0.7326, 0.4376, 0.4754], ["O", 0.0913, 0.0357, 0.2432], ["Ga", 0.942, 0.9328, 0.6061], ["Ga", 0.5974, 0.0034, 0.4508], ["O", 0.3213, 0.8319, 0.5383], ["O", 0.8479, 0.7371, 0.5907], ["Ga", 0.6333, 0.5044, 0.8332], ["O", 0.1406, 0.0547, 0.6201], ["Ge", 0.9156, 0.5377, 0.8427], ["O", 0.556, 0.807, 0.3291], ["Ga", 0.9144, 0.6237, 0.5665], ["Ge", 0.5036, 0.9268, 0.3358], ["O", 0.5983, 0.6584, 0.4356], ["O", 0.1954, 0.5264, 0.4834], ["Ge", 0.4794, 0.1419, 0.2764], ["O", 0.0998, 0.9784, 0.8259], ["O", 0.149, 0.7004, 0.42], ["O", 0.8449, 0.5369, 0.3226], ["O", 0.4006, 0.1977, 0.5537], ["O", 0.3207, 0.5649, 0.2701], ["Ge", 0.5153, 0.729, 0.6708], ["O", 0.7727, 0.4865, 0.2128], ["Ge", 0.6424, 0.7738, 0.4866], ["O", 0.3048, 0.1055, 0.7347], ["H", 0.0385, 0.4388, 0.2369], ["H", 0.8386, 0.6523, 0.2291], ["H", 0.8322, 0.4513, 0.222], ["H", 0.0337, 0.9384, 0.2456], ["H", 0.2462, 0.2212, 0.8676], ["H", 0.299, 0.1552, 0.9056], ["H", 0.1336, 0.0334, 0.8573], ["H", 0.4033, 0.9769, 0.8378]]}, "structure_after_r2scan": {"lattice_angstrom": [[11.424, 0.0, 0.0], [-5.712, 9.894, 0.0], [0.0, 0.0, 26.865]], "sites_fractional": [["W", 0.0881, 0.5832, 0.0557], ["Se", 0.7552, 0.2508, 0.9942], ["Se", 0.7535, 0.2497, 0.1189], ["W", 0.253, 0.9156, 0.0552], ["Se", 0.9207, 0.5837, 0.9939], ["Se", 0.924, 0.585, 0.1175], ["W", 0.0879, 0.0841, 0.0571], ["Se", 0.7535, 0.7499, 0.9943], ["Se", 0.7557, 0.7509, 0.1191], ["W", 0.2551, 0.4181, 0.0579], ["Se", 0.9215, 0.0839, 0.9948], ["Se", 0.9208, 0.0834, 0.1192], ["W", 0.4217, 0.7503, 0.0563], ["Se", 0.0886, 0.4156, 0.9946], ["Se", 0.087, 0.4178, 0.1192], ["W", 0.4196, 0.249, 0.0569], ["Se", 0.0865, 0.9181, 0.9938], ["Se", 0.0882, 0.9162, 0.1185], ["W", 0.588, 0.5847, 0.0571], ["Se", 0.2541, 0.2528, 0.9959], ["Se", 0.2545, 0.2501, 0.1199], ["W", 0.7545, 0.9168, 0.0567], ["Se", 0.4213, 0.5826, 0.995], ["Se", 0.4221, 0.5858, 0.1196], ["W", 0.5875, 0.0836, 0.0561], ["Se", 0.2548, 0.7485, 0.9937], ["Se", 0.254, 0.7503, 0.1179], ["W", 0.7555, 0.4171, 0.0565], ["Se", 0.4208, 0.0842, 0.9937], ["Se", 0.4181, 0.0795, 0.1176], ["W", 0.9211, 0.7507, 0.0561], ["Se", 0.5872, 0.4171, 0.9949], ["Se", 0.5876, 0.4162, 0.118], ["W", 0.9209, 0.2502, 0.0569], ["Se", 0.5884, 0.9168, 0.9941], ["Se", 0.5876, 0.9176, 0.1186], ["O", 0.3514, 0.3917, 0.7144], ["O", 0.2657, 0.281, 0.8097], ["O", 0.2483, 0.1399, 0.8943], ["Ga", 0.1855, 0.1178, 0.5486], ["O", 0.0706, 0.3648, 0.4169], ["Ga", 0.5086, 0.2058, 0.4345], ["O", 0.2382, 0.8489, 0.8792], ["O", 0.6188, 0.8355, 0.7235], ["O", 0.5184, 0.0918, 0.484], ["O", 0.3703, 0.022, 0.8102], ["Ge", 0.3526, 0.8281, 0.6039], ["O", 0.3603, 0.6362, 0.6885], ["O", 0.3427, 0.1475, 0.4118], ["O", 0.6896, 0.3132, 0.4155], ["Ga", 0.1836, 0.5526, 0.413], ["O", 0.0598, 0.5658, 0.8855], ["O", 0.8592, 0.37, 0.479], ["Ge", 0.7, 0.8133, 0.7745], ["O", 0.119, 0.8551, 0.7446], ["O", 0.5038, 0.8419, 0.6251], ["O", 0.4957, 0.5641, 0.3316], ["Ga", 0.757, 0.668, 0.4035], ["Ga", 0.9221, 0.0558, 0.7065], ["Ge", 0.8291, 0.5246, 0.6701], ["Ge", 0.6483, 0.1349, 0.5998], ["Ga", 0.8817, 0.2867, 0.4135], ["O", 0.9888, 0.7308, 0.8225], ["O", 0.8752, 0.9135, 0.7564], ["Ge", 0.4009, 0.4134, 0.779], ["O", 0.1216, 0.0838, 0.3503], ["Ga", 0.0811, 0.5119, 0.6261], ["O", 0.5681, 0.0596, 0.285], ["O", 0.4357, 0.2604, 0.6511], ["Ga", 0.6102, 0.4072, 0.2215], ["O", 0.8595, 0.969, 0.6487], ["O", 0.2355, 0.6444, 0.592], ["O", 0.1008, 0.1446, 0.4486], ["O", 0.1098, 0.1368, 0.7123], ["Ga", 0.1795, 0.7507, 0.3528], ["O", 0.1292, 0.5695, 0.3445], ["O", 0.6057, 0.3317, 0.2983], ["O", 0.3526, 0.8095, 0.3299], ["Ge", 0.7559, 0.2126, 0.7101], ["Ga", 0.1712, 0.3394, 0.4728], ["O", 0.9707, 0.5963, 0.6275], ["O", 0.868, 0.1672, 0.7336], ["O", 0.1247, 0.6336, 0.7058], ["O", 0.4702, 0.0305, 0.5906], ["Ge", 0.4886, 0.6651, 0.8491], ["O", 0.8397, 0.7823, 0.3541], ["O", 0.8192, 0.8832, 0.466], ["O", 0.6093, 0.6672, 0.6473], ["O", 0.5189, 0.2234, 0.2125], ["Ge", 0.9211, 0.7357, 0.3108], ["O", 0.7564, 0.138, 0.5522], ["Ga", 0.4478, 0.0732, 0.7466], ["Ge", 0.2517, 0.4644, 0.7001], ["Ge", 0.2268, 0.6939, 0.8705], ["O", 0.5444, 0.4057, 0.7926], ["Ga", 0.4273, 0.3713, 0.5104], ["O", 0.0702, 0.8938, 0.4248], ["O", 0.6296, 0.4921, 0.3845], ["O", 0.85, 0.3339, 0.351], ["O", 0.2303, 0.0025, 0.5148], ["O", 0.364, 0.6732, 0.8854], ["Ge", 0.2167, 0.1348, 0.296], ["Ge", 0.4054, 0.4735, 0.2764], ["O", 0.5264, 0.4679, 0.5691], ["O", 0.8572, 0.6458, 0.712], ["O", 0.5407, 0.0384, 0.3912], ["Ga", 0.932, 0.0599, 0.4814], ["Ga", 0.1909, 0.1303, 0.7712], ["Ga", 0.2593, 0.1574, 0.67], ["O", 0.6297, 0.7234, 0.5466], ["O", 0.8419, 0.3829, 0.6872], ["O", 0.4233, 0.5754, 0.7927], ["O", 0.6863, 0.1041, 0.658], ["O", 0.2481, 0.2961, 0.5307], ["O", 0.9818, 0.4311, 0.5693], ["O", 0.8619, 0.6072, 0.439], ["O", 0.2178, 0.6955, 0.8025], ["O", 0.7362, 0.6843, 0.7915], ["O", 0.7719, 0.5242, 0.5312], ["Ga", 0.1801, 0.8769, 0.817], ["O", 0.897, 0.7759, 0.2507], ["Ge", 0.106, 0.5553, 0.7649], ["O", 0.8005, 0.1148, 0.441], ["O", 0.5073, 0.4862, 0.2278], ["Ge", 0.5403, 0.3339, 0.6012], ["O", 0.36, 0.61, 0.3908], ["Ga", 0.9203, 0.7655, 0.7625], ["O", 0.3432, 0.0891, 0.3], ["O", 0.3591, 0.4069, 0.45], ["Ge", 0.4186, 0.68, 0.3299], ["O", 0.0626, 0.6934, 0.5189], ["O", 0.5609, 0.5842, 0.8802], ["Ga", 0.9727, 0.4693, 0.3108], ["O", 0.6911, 0.5002, 0.6317], ["Ga", 0.4727, 0.5162, 0.4008], ["O", 0.1577, 0.4393, 0.7554], ["O", 0.5526, 0.8552, 0.4779], ["O", 0.1326, 0.3991, 0.6529], ["O", 0.998, 0.239, 0.5077], ["O", 0.9674, 0.4467, 0.2448], ["O", 0.2332, 0.8517, 0.639], ["O", 0.6254, 0.1896, 0.7486], ["Ga", 0.209, 0.6599, 0.5237], ["O", 0.7741, 0.4975, 0.8671], ["O", 0.5666, 0.3636, 0.4761], ["O", 0.996, 0.0177, 0.541], ["Ge", 0.6694, 0.6348, 0.5922], ["O", 0.6708, 0.2952, 0.5916], ["Ge", 0.2174, 0.8154, 0.7035], ["Ge", 0.8944, 0.2948, 0.5318], ["O", 0.2858, 0.3115, 0.2949], ["Ge", 0.1665, 0.064, 0.4107], ["Ga", 0.7149, 0.406, 0.3528], ["O", 0.6142, 0.828, 0.8267], ["O", 0.9447, 0.4803, 0.7908], ["Ge", 0.3918, 0.0395, 0.5318], ["O", 0.3851, 0.9023, 0.7213], ["O", 0.0966, 0.8194, 0.3183], ["Ga", 0.0461, 0.7461, 0.4556], ["Ge", 0.7495, 0.4461, 0.4725], ["O", 0.1171, 0.0725, 0.2431], ["Ga", 0.9537, 0.9416, 0.603], ["Ga", 0.6158, 0.0171, 0.4496], ["O", 0.3384, 0.8466, 0.5372], ["O", 0.8586, 0.746, 0.5896], ["Ga", 0.6548, 0.5356, 0.8369], ["O", 0.151, 0.0611, 0.6163], ["Ge", 0.9354, 0.5643, 0.8452], ["O", 0.5789, 0.8354, 0.3333], ["Ga", 0.9249, 0.6318, 0.5651], ["Ge", 0.5214, 0.9521, 0.3358], ["O", 0.6127, 0.6559, 0.4409], ["O", 0.2133, 0.5376, 0.4833], ["Ge", 0.5038, 0.1677, 0.2733], ["O", 0.1133, 0.9998, 0.8202], ["O", 0.1695, 0.7144, 0.4219], ["O", 0.8699, 0.5607, 0.324], ["O", 0.4233, 0.2148, 0.5511], ["O", 0.3417, 0.5884, 0.2736], ["Ge", 0.5272, 0.7466, 0.671], ["O", 0.7852, 0.5276, 0.2148], ["Ge", 0.6539, 0.7844, 0.4862], ["O", 0.3177, 0.1184, 0.7299], ["H", 0.0552, 0.4758, 0.2305], ["H", 0.857, 0.6923, 0.2304], ["H", 0.8465, 0.4921, 0.2203], ["H", 0.054, 0.9756, 0.2437], ["H", 0.2955, 0.2204, 0.8736], ["H", 0.3129, 0.1128, 0.9042], ["H", 0.1489, 0.0488, 0.8529], ["H", 0.4187, 0.0055, 0.8362]]}, "definitions": "The barrier for holes is the channel's valence edge less the insulator's, and that for electrons is the insulator's conduction edge less the channel's. By our own rule, the glass's valence edge passes over one filled level for every 20 anions, which in oxides usually puts it 0.2 to 0.7 eV under the highest, and with nitrogen can put it further. Its conduction edge passes over up to as many empty levels that are spread over fewer than ten atoms.", "run_times": ["r²SCAN and HSE06 on the channel in our DFT code, 2 runs (3 to 12 atoms): 24 to 45 s each on 16 vCPUs (AMD EPYC, Intel Xeon).", "melt, quench and vibrations of the glass with PET-MAD, 6 runs (121 atoms): 2,580 to 3,208 s each on 4 vCPUs (AMD EPYC).", "r²SCAN relaxation of the glass in our DFT code, 6 runs (121 atoms): 182 to 1,149 s each on 16 vCPUs (AMD EPYC, Intel Xeon).", "levels of the glass in our DFT code, once with HSE06 and twice with dielectric-dependent PBE0, 6 runs (121 atoms): 630 to 1,525 s each on 16 vCPUs (AMD EPYC, Intel Xeon).", "melt and quench of the film with PET-MAD, 16 runs (155 atoms): 2,557 to 3,363 s each on 4 vCPUs (AMD EPYC).", "relaxation of the sheet on the film with PET-MAD and D3, 16 runs (191 atoms): 334 to 988 s each on 4 vCPUs (AMD EPYC).", "r²SCAN+rVV10 relaxation of the stack in our DFT code, 16 runs (191 atoms): 135 to 217 s each on 16 vCPUs (AMD EPYC, Intel Xeon)."]}